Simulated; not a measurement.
{"formula": "Ti4Ni3Ga", "space_group": "R-3m", "property": "relaxed structure and formation energy", "method": {"name": "r²SCAN", "program": "dft", "known_error": "On magnetic metals in our tests, it missed measured formation enthalpies by 0.08 eV per atom and volumes by 2% on average. Its competing phases and elements may have used any of our builds. Put on one zero, their energies agreed within 0.13 meV per atom in nine of ten, but about one magnetic run in fifty ended in another state."}, "notes": ["A learned potential took the relaxation's first steps, and DFT finished it. No distortion of lower symmetry was looked for, except any that an order of spins or orbitals brings, so the crystal may be unstable against one.", "The hull is built from a list of measured and predicted phases of these elements, in the same method. Most of those were relaxed by a learned potential and then loosely by DFT, which in a few left the potential's cell as it was.", "In our tests the cohesive energies of 22 transition metals missed by 0.4 eV per atom on average, and a compound carries its elements' errors in proportion.", "The states at the Fermi level are averaged over about 0.1 eV.", "A label such as Ti1 counts that element's sites, in the structure's order.", "The formation energy is relative to ω-Ti (lower in r²SCAN than its usual form), ferromagnetic fcc Ni and α-Ga.", "Our list of phases has no other structure of this formula, so none was compared.", "r²SCAN can give a metal moments that are too large, or that the real one lacks, and can choose the wrong order."], "structure": {"cell": {"a": 4.302, "c": 20.944}, "sites": [["Ti", "6c", 0, 0, 0.1171], ["Ti", "6c", 0, 0, 0.3686], ["Ni", "3a", 0, 0, 0], ["Ni", "6c", 0, 0, 0.2359], ["Ga", "3b", 0, 0, 0.5]], "relaxed_in": "r²SCAN", "before_relaxation": {"source": "a calculated one from the Alexandria database", "space_group": "R-3m", "cell": {"a": 4.303, "c": 21.239}, "sites": [["Ti", "6c", 0, 0, 0.1173], ["Ti", "6c", 0, 0, 0.3702], ["Ni", "3a", 0, 0, 0], ["Ni", "6c", 0, 0, 0.2374], ["Ga", "3b", 0, 0, 0.5]]}}, "values": {"formation_energy_eV_per_atom": -0.381, "energy_above_hull_meV_per_atom": 70, "cohesive_energy_eV_per_atom": 4.82, "band_gap_eV": 0.0, "states_at_fermi_level_per_eV_per_atom": 1.09, "unenhanced_sommerfeld_coefficient_mJ_per_K2_per_mol_of_atoms": 2.57, "density_g_per_cm3": 6.49, "volume_Å3_per_atom": 13.98, "magnetic_order": "antiferromagnetic", "kind_of_order_is_decided_in_this_method": true, "net_moment_μB_per_formula_unit": 0.0, "dimensions_of_bonding": 3, "is_polar": false, "nearest_neighbours_Å": {"Ti–Ni": 2.45, "Ti–Ga": 2.69}, "neighbours": {"Ti1": "5 Ni (1 at 2.45, 1 at 2.49 and 3 at 2.52 Å), 3 Ga at 2.69 Å and 6 Ti (3 at 3.02 and 3 at 3.24 Å)", "Ti2": "7 Ni (3 at 2.59, 1 at 2.78 and 3 at 2.80 Å), 1 Ga at 2.75 Å and 6 Ti (3 at 2.89 and 3 at 3.02 Å)", "Ni1": "8 Ti (2 at 2.45 and 6 at 2.59 Å) [cube]", "Ni2": "8 Ti at 2.49 to 2.80 Å and 3 Ga at 2.88 Å", "Ga": "8 Ti (6 at 2.69 and 2 at 2.75 Å) and 6 Ni at 2.88 Å"}, "shortest_distances_of_other_pairs_Å": {"Ni–Ni": 3.21}, "lowest_mixture_of_other_formulas": [{"formula": "TiNi", "space_group": "Cmcm", "share_of_atoms": 0.55, "formation_energy_eV_per_atom": -0.4, "structure_is_from": "the Materials Project"}, {"formula": "Ti2Ni2Ga", "space_group": "P4_2/mnm", "share_of_atoms": 0.25, "formation_energy_eV_per_atom": -0.515, "structure_is_by_analogy": true}, {"formula": "Ti5Ga3", "space_group": "I4/mcm", "share_of_atoms": 0.2, "formation_energy_eV_per_atom": -0.507, "structure_is_from": "the Materials Project"}], "energy_above_that_mixture_meV_per_atom": 70}, "run_times": {"relaxation_and_ground_state": ["The learned potential PET-OMat, first guess at the structure, which DFT may not use (8 atoms): 7 s on 4 vCPUs (AMD EPYC).", "r²SCAN single point, 8 runs: from 13 s (8 atoms, 108 k-points, spin-polarised) to 44 s (16 atoms, 128 k-points, spin-polarised, light settings) on 4 vCPUs, summing to 3.2 min.", "r²SCAN single point, 8 runs (spin-polarised): from 11 s (8 atoms, 864 k-points) to 65 s (32 atoms, 64 k-points, light settings) on 16 vCPUs, summing to 3.5 min.", "r²SCAN relaxation, 2 runs (spin-polarised): 14 s (8 atoms, 392 k-points, 5 steps) and 46 s (16 atoms, 200 k-points, 8 steps) on 16 vCPUs (AMD EPYC).", "r²SCAN single point (16 atoms, 128 k-points, spin-polarised, light settings): 1.8 min on 16 vCPUs (AMD EPYC).", "r²SCAN single point with band energies (16 atoms, 432 k-points, bands at 111 k-points, spin-polarised): 27 s on 16 vCPUs (AMD EPYC).", "Together these used 2.0 vCPU-hours."]}}